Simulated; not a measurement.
{"formula": "BaThBr6", "space_group": "Pmma", "property": "Bader charges", "method": {"name": "r²SCAN+rVV10, with Bader's analysis of the density", "program": "our DFT code", "known_error": "In our tests on over 100 crystals, our DFT code's and VASP's mean charges of an element differed by 0.01 e in the median, and by about 0.3 e at most, in perchlorates, where our DFT code's match a calculation with all the electrons."}, "notes": ["Sites are numbered by element in the order of the structure's list, and are given only where an element's atoms differ by 0.05 e or more.", "A Bader charge is not an oxidation state: in a salt it's usually smaller, and in an alloy it also counts how the atoms share the space.", "Our own script averages the atoms' charges, and gives any maximum of the density on a bond between two like atoms of a non-metal or metalloid to those atoms.", "The values leave out spin–orbit coupling.", "The remaining notes are on the crystal's structure and ground state.", "The gap of a halide in r²SCAN+rVV10 is typically 25 to 35% too narrow, by our tests.", "With spin–orbit coupling a gap in r²SCAN+rVV10 is usually too narrow, so it needn't be nearer the real one than the gap without."], "structure": {"cell": {"a": 9.434, "b": 4.545, "c": 11.584}, "sites": [["Ba", "2e", 0.25, 0, 0.2472], ["Th", "2f", 0.25, 0.5, 0.7682], ["Br", "2e", 0.25, 0, 0.5899], ["Br", "2f", 0.25, 0.5, 0.0405], ["Br", "4i", 0.0717, 0, 0.8622], ["Br", "4j", 0.0366, 0.5, 0.3497]], "relaxed_in": "r²SCAN+rVV10", "starting_structure": "a calculated one from the Materials Project"}, "values": {"mean_charges_e": {"Ba": 1.55, "Th": 2.49, "Br": -0.67}, "charges_of_unlike_sites_e": {"Br1": -0.65, "Br2": -0.71, "Br3": -0.65, "Br4": -0.69}, "mean_basin_volumes_Å3": {"Ba": 26.3, "Th": 20.8, "Br": 33.5}}, "ground_state": {"method": "r²SCAN+rVV10", "program": "our DFT code", "energy_above_hull_meV_per_atom": 45, "magnetic_order": "none"}, "run_times": {"this_property": ["Our DFT code, r²SCAN+rVV10 single point with Bader charges (16 atoms, 84 k-points): 13 s on 16 vCPUs (AMD EPYC)."]}}